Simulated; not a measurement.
{"formula": "Ba4Bi3O10", "space_group": "I4/mmm", "property": "relaxed structure and formation energy", "method": {"name": "r²SCAN", "program": "dft", "known_error": "On oxides and halides in our tests, it missed measured formation enthalpies by 0.07 eV per atom and volumes by 1% on average. Its competing phases and elements may have used any of our builds. Put on one zero, their energies agreed within 0.13 meV per atom in nine of ten, but about one magnetic run in fifty ended in another state."}, "notes": ["The values with spin–orbit coupling rest on a further run, with no atom moved. All the others leave it out. In our tests on four compounds of Pb, formation energies lay 0.12 eV per atom below measured enthalpies on average without the coupling, and 0.03 below with it.", "The hull is built from a list of measured and predicted phases of these elements, in the same method. Most of those were relaxed by a learned potential and then loosely by DFT, which in a few left the potential's cell as it was.", "Without spin–orbit coupling, which lowers free atoms of Tl, Pb, Bi and Po, the cohesive energy is too high.", "The states at the Fermi level are averaged over about 0.1 eV.", "A label such as Ba1 counts that element's sites, in the structure's order.", "The formation energy is relative to bcc Ba, rhombohedral Bi and O₂ molecules."], "caution": "Some of these results are doubtful; see the notes after them.", "values": {"formation_energy_eV_per_atom": -2.078, "energy_above_hull_meV_per_atom": 22, "cohesive_energy_eV_per_atom": 4.63, "band_gap_eV": 0.0, "states_at_fermi_level_per_eV_per_atom": 0.15, "unenhanced_sommerfeld_coefficient_mJ_per_K2_per_mol_of_atoms": 0.35, "density_g_per_cm3": 7.51, "volume_Å3_per_atom": 17.39, "magnetic_order": "none", "formation_energy_with_spin_orbit_eV_per_atom": -1.993, "band_gap_with_spin_orbit_eV": 0.0, "states_at_fermi_level_with_spin_orbit_per_eV_per_atom": 0.15, "dimensions_of_bonding": 3, "is_polar": false, "nearest_neighbours_Å": {"Bi–O": 2.18, "Ba–O": 2.54}, "neighbours": {"Ba1": "9 O (1 at 2.54, 4 at 2.92 and 4 at 3.11 Å)", "Ba2": "12 O (4 at 3.06, 4 at 3.09 and 4 at 3.12 Å) [BaO₁₂ cuboctahedron]", "Bi1 and Bi2": "6 O at 2.18 to 2.23 Å [BiO₆ octahedron]", "O1, O2 and O4": "2 Bi at 2.18 to 2.23 Å (178 to 180° apart) and 4 Ba at 2.92 to 3.12 Å", "O3": "1 Bi at 2.20 Å and 5 Ba (1 at 2.54 and 4 at 3.11 Å)"}, "shortest_distances_of_other_pairs_Å": {"Ba–Bi": 3.63}, "lowest_mixture_of_other_formulas": [{"formula": "Ba3Bi2O7", "space_group": "P2_1/m", "share_of_atoms": 0.706, "formation_energy_eV_per_atom": -2.144, "structure_is_by_analogy": true}, {"formula": "BaBiO3", "space_group": "C2/m", "share_of_atoms": 0.294, "formation_energy_eV_per_atom": -1.995, "structure_is_from": "the Materials Project"}], "energy_above_that_mixture_meV_per_atom": 22}, "structure": {"cell": {"a": 4.373, "c": 30.909}, "sites": [["Ba", "4e", 0, 0, 0.296], ["Ba", "4e", 0, 0, 0.4306], ["Bi", "2a", 0, 0, 0], ["Bi", "4e", 0, 0, 0.1427], ["O", "4c", 0, 0.5, 0], ["O", "4e", 0, 0, 0.0706], ["O", "4e", 0, 0, 0.2138], ["O", "8g", 0, 0.5, 0.1414]], "relaxed_in": "r²SCAN", "before_relaxation": {"source": "a calculated one from the Alexandria database", "space_group": "I4/mmm", "cell": {"a": 4.431, "c": 31.28}, "sites": [["Ba", "4e", 0, 0, 0.2962], ["Ba", "4e", 0, 0, 0.4305], ["Bi", "2a", 0, 0, 0], ["Bi", "4e", 0, 0, 0.1429], ["O", "4c", 0, 0.5, 0], ["O", "4e", 0, 0, 0.0706], ["O", "4e", 0, 0, 0.2139], ["O", "8g", 0, 0.5, 0.1416]]}}, "notes_on_the_results": {"notes": ["A learned potential took the relaxation's first steps, and DFT finished it. Its relaxation looked for no distortion of lower symmetry, except any that an order of spins or orbitals brings. A separate calculation of its harmonic phonons, in the same method, gave an imaginary mode. That may mean that the crystal would distort at 0 K, but in a metal or a magnet it can also be only an error of that calculation. These values are for the structure as given.", "Through its 9 O, Ba1 shares faces with 5 Ba and 4 Bi, edges with 4 Ba, and corners with 8 Ba and 1 Bi. Through its 12 O, Ba2 shares faces with 6 Ba and 8 Bi, and corners with 12 Ba. Through its 6 O, Bi1 shares faces with 8 Ba, and corners with 6 Bi (Bi–O–Bi 180°). Through its 6 O, Bi2 shares faces with 8 Ba, and corners with 1 Ba and 5 Bi (Bi–O–Bi 178 to 180°).", "Another structure of this formula, one built by analogy with a form of Ba₄Sn₃O₁₀, in space group P-1, lies 22 meV per atom below the crystal. That structure has a formation energy of −2.099 eV per atom and 17.4 Å³ per atom, and is listed with 34 atoms in its primitive cell. On its own mesh of k-points, that structure's gap is 0.6 eV in r²SCAN (a full calculation, which looks between those k-points, may find it up to 1 eV narrower, or closed).", "The relaxed crystal is itself among the listed phases, one from Alexandria.", "No moments survive from a start with parallel spins.", "By the formula's charges, its Bi has a partly filled s shell, so in the real crystal those ions may split into two valences and open a gap. In our tests BaBiO₃, SrBiO₃ and BiO₂ were metals with one Bi site, but had gaps in lower forms with two."]}, "run_times": {"relaxation_and_ground_state": ["The learned potential PET-MAD, first guess at the structure, which DFT may not use (17 atoms): 13 s on 4 vCPUs (Intel Xeon).", "r²SCAN single point, 2 runs (17 atoms): 9 s (81 k-points, light settings) and 21 s (49 k-points, spin-polarised) on 4 vCPUs (Intel Xeon).", "r²SCAN single point, 2 runs (17 atoms): 5 s (288 k-points) and 6 s (81 k-points, spin-polarised, light settings) on 16 vCPUs.", "r²SCAN relaxation (17 atoms, 144 k-points, 6 steps): 16 s on 4 vCPUs (AMD EPYC 9R45).", "r²SCAN relaxation (17 atoms, 288 k-points, 5 steps): 13 s on 16 vCPUs (AMD EPYC).", "r²SCAN single point with band energies (17 atoms, 243 k-points, bands at 91 k-points): 26 s on 16 vCPUs (Intel Xeon).", "r²SCAN single point with density of states (17 atoms, 81 k-points, 648-point k-mesh for the density of states): 16 s on 4 vCPUs (AMD EPYC 9R45).", "r²SCAN+SOC single point with density of states (17 atoms, 81 k-points, 648-point k-mesh for the density of states): 21 s on 16 vCPUs (AMD EPYC).", "Together these used 24 vCPU-minutes."]}}